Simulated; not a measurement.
{"formula": "CaLaCuGaO5", "space_group": "Cm", "property": "a calculation that gave no result", "of": {"calculation": "magnetocrystalline anisotropy", "settings": {"functional": "r2SCAN", "self-consistent": false}}, "method": {"name": "magnetocrystalline anisotropy, for the crystal as relaxed in r²SCAN+U (U = 3 eV on Cu)", "program": "dft"}, "notes": ["The remaining notes are on the crystal's structure and ground state.", "In our tests on ten oxides and oxychlorides of divalent Cu, the gap in r²SCAN with a U missed measured ones by 0.4 eV on average, and was from 1.0 too narrow to 0.4 too wide.", "r²SCAN+U can choose the wrong magnetic order, or give one to a crystal that really has none."], "structure": {"cell": {"a": 7.653, "b": 16, "c": 5.309, "beta": 133.71}, "sites": [["Ca", "4b", 0, 0.1413, 0], ["La", "4b", 0.0457, 0.3537, 0.0386], ["Cu", "4b", 0.0263, 0.2491, 0.5171], ["Ga", "2a", 0.0871, 0, 0.6132], ["Ga", "2a", 0.4597, 0, 0.4795], ["O", "2a", 0.1472, 0, 0.0244], ["O", "2a", 0.4038, 0, 0.7813], ["O", "4b", 0.0996, 0.4003, 0.5481], ["O", "4b", 0.2712, 0.2406, 0.0155], ["O", "4b", 0.2774, 0.241, 0.518], ["O", "4b", 0.459, 0.4002, 0.3977]], "relaxed_in": "r²SCAN+U (U = 3 eV on Cu)", "starting_structure": "a calculated one from the Alexandria database"}, "ground_state": {"method": "r²SCAN+U", "program": "dft", "energy_above_hull_meV_per_atom": 40, "magnetic_order": "antiferromagnetic"}, "notes_on_the_results": {"notes": ["The anisotropy is not settled, since second variation couldn't be solved, and self-consistent runs alone aren't made for an order of so low a symmetry. The finest k-mesh has 75 points, with a smearing of 0.05 eV."]}, "run_times": {"this_calculation": ["r²SCAN single point with force-theorem magnetic anisotropy, stopped by an error (18 atoms, 40 k-points, spin-polarised): 66 s on 16 vCPUs (AMD EPYC).", "r²SCAN single point, 2 runs (18 atoms, spin-polarised): 34 s (40 k-points) and 46 s (75 k-points) on 16 vCPUs (AMD EPYC).", "pymatgen, Ewald sums of magnetic dipoles: 1 s on 4 vCPUs (AMD EPYC).", "Together these used 39 vCPU-minutes."]}}